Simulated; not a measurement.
{"series": "Ions by the loss of X from TiBrX, in the gas", "what_changes": "the ligand X", "about": "These values are gathered from the members' own records, and the series may have further members that aren't given here. A pair of members is compared in the methods that have both. The methods disagree on it if two put it in opposite orders, each by more than any stated margin, and it's otherwise too close to tell if one is within that margin. Signs are counted likewise. A percentage is null where the mean size is within the margin. Agreement between methods doesn't show that they're right.", "quantities": [{"quantity": "the threshold at 0 K of dissociative attachment, with the electron on what is lost, in eV", "methods_and_checks": ["A threshold is the least energy that an electron has to bring for the parts at rest, with no barrier or resonance calculated, and a negative one means that the step gives out energy. Single points in PySCF, in a triple-zeta basis with diffuse functions (quadruple zeta for CCSD(T)), on ωB97X-D3(BJ) structures, with a shared spin–orbit shift and, unless the value is vertical, zero-point energy. A member may never have been made. Each ion has the lowest form that any start reached. Other isomers weren't searched for, and may lie lower. Thresholds of attachment aren't checked against measurements."], "members": [{"member": "e⁻ + TiCpBr → TiBr + Cp⁻ (X = Cp)", "ωB97M-V": 2.84, "PBE0-D3(BJ)": 2.82, "r²SCAN-D4": 2.77, "B2GP-PLYP-D3(BJ)": 2.9, "CCSD(T)": 3.1}, {"member": "e⁻ + TiClBr → TiBr + Cl⁻ (X = Cl)", "ωB97M-V": 1.43, "PBE0-D3(BJ)": 1.41, "r²SCAN-D4": 1.41, "B2GP-PLYP-D3(BJ)": 1.55, "CCSD(T)": 1.63}, {"member": "e⁻ + TiBr2 → TiBr + Br⁻ (X = Br)", "ωB97M-V": 1.06, "PBE0-D3(BJ)": 1.05, "r²SCAN-D4": 1.04, "B2GP-PLYP-D3(BJ)": 1.2, "CCSD(T)": 1.24}], "agreement": {"margin": 0.05, "all methods": {"on_each_member's_sign": {"agree": 3, "disagree": 0}, "on_each_pair's_order": {"agree": 3, "disagree": 0}}, "PBE0-D3(BJ) against ωB97M-V": {"on_each_member's_sign": {"agree": 3, "disagree": 0}, "on_each_pair's_order": {"agree": 3, "disagree": 0}, "mean_difference": -0.0167, "mean_absolute_difference_as_percent_of_the_mean_size": 0.9, "mean_absolute_difference_in_changes_between_members_as_percent_of_their_mean_size": 0.6}, "r²SCAN-D4 against ωB97M-V": {"on_each_member's_sign": {"agree": 3, "disagree": 0}, "on_each_pair's_order": {"agree": 3, "disagree": 0}, "mean_difference": -0.0367, "mean_absolute_difference_as_percent_of_the_mean_size": 2.1, "mean_absolute_difference_in_changes_between_members_as_percent_of_their_mean_size": 2.8}, "B2GP-PLYP-D3(BJ) against ωB97M-V": {"on_each_member's_sign": {"agree": 3, "disagree": 0}, "on_each_pair's_order": {"agree": 3, "disagree": 0}, "mean_difference": 0.107, "mean_absolute_difference_as_percent_of_the_mean_size": 6.0, "mean_absolute_difference_in_changes_between_members_as_percent_of_their_mean_size": 4.5}, "CCSD(T) against ωB97M-V": {"on_each_member's_sign": {"agree": 3, "disagree": 0}, "on_each_pair's_order": {"agree": 3, "disagree": 0}, "mean_difference": 0.213, "mean_absolute_difference_as_percent_of_the_mean_size": 12.0, "mean_absolute_difference_in_changes_between_members_as_percent_of_their_mean_size": 4.5}}}, {"quantity": "the threshold at 0 K of dissociative ionisation, in eV", "methods_and_checks": ["A threshold is the least energy that an electron has to bring for the parts at rest, with no barrier or resonance calculated, and a negative one means that the step gives out energy. Single points in PySCF, in a triple-zeta basis with diffuse functions (quadruple zeta for CCSD(T)), on ωB97X-D3(BJ) structures, with a shared spin–orbit shift and, unless the value is vertical, zero-point energy. A member may never have been made. Each ion has the lowest form that any start reached. Other isomers weren't searched for, and may lie lower. The check that follows covers only the members that are marked as within it. On 16 measured thresholds of dissociative ionisation (of halomethanes, three hydrides and three carbonyls), ωB97M-V is off by a mean of 0.25 eV (2.1%), which passes the limit of 3% that was set beforehand, as do its trends."], "members": [{"member": "e⁻ + TiCpBr → TiBr⁺ + Cp + 2 e⁻ (X = Cp)", "note": "ωB97M-V is 0.37 eV from CCSD(T) for this value, so the main value is unsure. In r²SCAN-D4, TiBr⁺ slid away from the electronic state that it started in.", "ωB97M-V": 11.52, "PBE0-D3(BJ)": 11.58, "r²SCAN-D4": 11.49, "B2GP-PLYP-D3(BJ)": 11.67, "CCSD(T)": 11.9}, {"member": "e⁻ + TiClBr → TiBr⁺ + Cl + 2 e⁻ (X = Cl)", "note": "In r²SCAN-D4, TiBr⁺ slid away from the electronic state that it started in.", "ωB97M-V": 11.91, "PBE0-D3(BJ)": 11.96, "r²SCAN-D4": 12.02, "B2GP-PLYP-D3(BJ)": 11.98, "CCSD(T)": 12.13}, {"member": "e⁻ + TiBr2 → TiBr⁺ + Br + 2 e⁻ (X = Br)", "note": "In r²SCAN-D4, TiBr⁺ slid away from the electronic state that it started in.", "ωB97M-V": 11.19, "PBE0-D3(BJ)": 11.34, "r²SCAN-D4": 11.4, "B2GP-PLYP-D3(BJ)": 11.37, "CCSD(T)": 11.48}], "agreement": {"margin": 0.05, "all methods": {"on_each_member's_sign": {"agree": 3, "disagree": 0}, "on_each_pair's_order": {"agree": 3, "disagree": 0}}, "PBE0-D3(BJ) against ωB97M-V": {"on_each_member's_sign": {"agree": 3, "disagree": 0}, "on_each_pair's_order": {"agree": 3, "disagree": 0}, "mean_difference": 0.0867, "mean_absolute_difference_as_percent_of_the_mean_size": 0.8, "mean_absolute_difference_in_changes_between_members_as_percent_of_their_mean_size": 13.9}, "r²SCAN-D4 against ωB97M-V": {"on_each_member's_sign": {"agree": 3, "disagree": 0}, "on_each_pair's_order": {"agree": 3, "disagree": 0}, "mean_difference": 0.0967, "mean_absolute_difference_as_percent_of_the_mean_size": 1.0, "mean_absolute_difference_in_changes_between_members_as_percent_of_their_mean_size": 33.3}, "B2GP-PLYP-D3(BJ) against ωB97M-V": {"on_each_member's_sign": {"agree": 3, "disagree": 0}, "on_each_pair's_order": {"agree": 3, "disagree": 0}, "mean_difference": 0.133, "mean_absolute_difference_as_percent_of_the_mean_size": 1.2, "mean_absolute_difference_in_changes_between_members_as_percent_of_their_mean_size": 15.3}, "CCSD(T) against ωB97M-V": {"on_each_member's_sign": {"agree": 3, "disagree": 0}, "on_each_pair's_order": {"agree": 3, "disagree": 0}, "mean_difference": 0.297, "mean_absolute_difference_as_percent_of_the_mean_size": 2.6, "mean_absolute_difference_in_changes_between_members_as_percent_of_their_mean_size": 22.2}}}, {"quantity": "the threshold at 0 K of dissociative attachment, with the electron on what remains, in eV", "methods_and_checks": ["A threshold is the least energy that an electron has to bring for the parts at rest, with no barrier or resonance calculated, and a negative one means that the step gives out energy. Single points in PySCF, in a triple-zeta basis with diffuse functions (quadruple zeta for CCSD(T)), on ωB97X-D3(BJ) structures, with a shared spin–orbit shift and, unless the value is vertical, zero-point energy. A member may never have been made. Each ion has the lowest form that any start reached. Other isomers weren't searched for, and may lie lower. Thresholds of attachment aren't checked against measurements."], "members": [{"member": "e⁻ + TiCpBr → TiBr⁻ + Cp (X = Cp)", "ωB97M-V": 3.4, "PBE0-D3(BJ)": 3.52, "r²SCAN-D4": 3.52, "B2GP-PLYP-D3(BJ)": 3.54, "CCSD(T)": 3.56}, {"member": "e⁻ + TiClBr → TiBr⁻ + Cl (X = Cl)", "ωB97M-V": 3.78, "PBE0-D3(BJ)": 3.9, "r²SCAN-D4": 4.05, "B2GP-PLYP-D3(BJ)": 3.86, "CCSD(T)": 3.79}, {"member": "e⁻ + TiBr2 → TiBr⁻ + Br (X = Br)", "ωB97M-V": 3.07, "PBE0-D3(BJ)": 3.28, "r²SCAN-D4": 3.43, "B2GP-PLYP-D3(BJ)": 3.24, "CCSD(T)": 3.14}], "agreement": {"margin": 0.05, "all methods": {"on_each_member's_sign": {"agree": 3, "disagree": 0}, "on_each_pair's_order": {"agree": 3, "disagree": 0}}, "PBE0-D3(BJ) against ωB97M-V": {"on_each_member's_sign": {"agree": 3, "disagree": 0}, "on_each_pair's_order": {"agree": 3, "disagree": 0}, "mean_difference": 0.15, "mean_absolute_difference_as_percent_of_the_mean_size": 4.4, "mean_absolute_difference_in_changes_between_members_as_percent_of_their_mean_size": 12.7}, "r²SCAN-D4 against ωB97M-V": {"on_each_member's_sign": {"agree": 3, "disagree": 0}, "on_each_pair's_order": {"agree": 3, "disagree": 0}, "mean_difference": 0.25, "mean_absolute_difference_as_percent_of_the_mean_size": 7.3, "mean_absolute_difference_in_changes_between_members_as_percent_of_their_mean_size": 33.8}, "B2GP-PLYP-D3(BJ) against ωB97M-V": {"on_each_member's_sign": {"agree": 3, "disagree": 0}, "on_each_pair's_order": {"agree": 3, "disagree": 0}, "mean_difference": 0.13, "mean_absolute_difference_as_percent_of_the_mean_size": 3.8, "mean_absolute_difference_in_changes_between_members_as_percent_of_their_mean_size": 12.7}, "CCSD(T) against ωB97M-V": {"on_each_member's_sign": {"agree": 3, "disagree": 0}, "on_each_pair's_order": {"agree": 3, "disagree": 0}, "mean_difference": 0.08, "mean_absolute_difference_as_percent_of_the_mean_size": 2.3, "mean_absolute_difference_in_changes_between_members_as_percent_of_their_mean_size": 21.1}}}]}